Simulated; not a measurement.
{"formula": "ZrPt", "space_group": "Cmcm", "property": "relaxed structure and formation energy", "method": {"name": "r²SCAN", "program": "dft", "known_error": "On alloys and other crystals with few anions or none in our tests, it missed measured formation enthalpies by 0.05 eV per atom and volumes by 1.5% on average."}, "notes": ["A learned potential took the relaxation's first steps, and DFT finished it. No distortion of lower symmetry was looked for, except any that an order of spins or orbitals brings, so the crystal may be unstable against one.", "The values with spin–orbit coupling rest on a further run, with no atom moved. All the others leave it out.", "The hull is built from a list of measured and predicted phases of these elements, in the same method. Most of those were relaxed by a learned potential and then loosely by DFT, which in a few left the potential's cell as it was.", "In our tests the cohesive energies of 22 transition metals missed by 0.4 eV per atom on average, and a compound carries its elements' errors in proportion.", "The states at the Fermi level are averaged over about 0.1 eV.", "The formation energy is relative to ω-Zr (lower in r²SCAN than its usual form) and fcc Pt."], "values": {"formation_energy_eV_per_atom": -1.207, "energy_above_hull_meV_per_atom": 0, "cohesive_energy_eV_per_atom": 6.89, "band_gap_eV": 0.0, "states_at_fermi_level_per_eV_per_atom": 0.38, "unenhanced_sommerfeld_coefficient_mJ_per_K2_per_mol_of_atoms": 0.89, "density_g_per_cm3": 12.42, "volume_Å3_per_atom": 19.14, "magnetic_order": "none", "formation_energy_with_spin_orbit_eV_per_atom": -1.199, "band_gap_with_spin_orbit_eV": 0.0, "states_at_fermi_level_with_spin_orbit_per_eV_per_atom": 0.38, "dimensions_of_bonding": 3, "is_polar": false, "nearest_neighbours_Å": {"Zr–Pt": 2.77}, "neighbours": {"Zr": "7 Pt (1 at 2.77, 4 at 2.79 and 2 at 2.98 Å) and 8 Zr (2 at 3.44, 4 at 3.56 and 2 at 3.63 Å)", "Pt": "7 Zr (1 at 2.77, 4 at 2.79 and 2 at 2.98 Å) and 2 Pt at 2.87 Å"}, "lowest_mixture_of_other_formulas": [{"formula": "Zr7Pt10", "space_group": "Cmce", "share_of_atoms": 0.586, "formation_energy_eV_per_atom": -1.187, "structure_is_from": "the Materials Project"}, {"formula": "Zr5Pt3", "space_group": "P6_3/mcm", "share_of_atoms": 0.414, "formation_energy_eV_per_atom": -0.904, "structure_is_from": "the Materials Project"}], "energy_above_that_mixture_meV_per_atom": -136}, "measured": ["Measured: band gap 0 eV (a metal, no gap).", "Measured: formation enthalpy -190 kJ/mol.", "Measured on ZrPt (Pm-3m): volume 18.13 Å³/atom (diffraction)."], "structure": {"cell": {"a": 3.441, "b": 10.397, "c": 4.28}, "sites": [["Zr", "4c", 0, 0.1411, 0.25], ["Pt", "4c", 0, 0.4077, 0.25]], "relaxed_in": "r²SCAN", "before_relaxation": {"source": "a calculated one from the Materials Project", "space_group": "Cmcm", "cell": {"a": 3.433, "b": 10.407, "c": 4.282}, "sites": [["Zr", "4c", 0, 0.1413, 0.25], ["Pt", "4c", 0, 0.4077, 0.25]]}}, "notes_on_the_results": {"notes": ["Learned potentials relaxed some other structures of this formula and put them higher, and DFT didn't calculate them. The nearest are in space groups Pmma and Pm-3m, and are estimated to lie about 140 and 220 meV per atom higher.", "The relaxed crystal is itself among the listed phases, one from the Materials Project, and the Materials Project or the COD lists a sample in its space group.", "No lower state came from starting with parallel spins."]}, "run_times": {"relaxation_and_ground_state": ["r²SCAN single point, 4 runs (4 atoms): from 2 s (420 k-points, light settings) to 9 s (420 k-points, spin-polarised, light settings) on 4 vCPUs (AMD EPYC), summing to 22 s.", "r²SCAN relaxation (4 atoms, 480 k-points, 6 steps): 45 s on 4 vCPUs (AMD EPYC).", "r²SCAN relaxation (4 atoms, 3,000 k-points, 8 steps): 30 s on 16 vCPUs (AMD EPYC).", "r²SCAN single point with band energies (4 atoms, 576 k-points, bands at 446 k-points): 9 s on 4 vCPUs (AMD EPYC).", "r²SCAN single point with density of states (4 atoms, 1,944 k-points): 13 s on 4 vCPUs (AMD EPYC).", "r²SCAN+SOC single point with density of states (4 atoms, 1,944 k-points): 71 s on 16 vCPUs (AMD EPYC).", "Together these used 33 vCPU-minutes."]}}